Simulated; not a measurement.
{"formula": "LaIrSiP", "space_group": "P4/nmm", "property": "optical response and colour of a metal", "method": {"name": "r²SCAN", "program": "dft", "known_error": "In our tests on 21 metals, its reflectance near 633 nm missed the measured one by 4 percentage points in the median, but by 19 to 28 in copper, TiN and AuAl₂, and in an earlier test by 38 in VN."}, "notes": ["The spectrum is that of independent particles, without local fields or spin–orbit coupling. The free electrons' damping isn't calculated, but taken as 0.1 eV. The transitions between bands are smeared by 0.1 eV, and their lifetimes, which would smooth peaks and dips, are left out.", "A reflectance is a flat surface's at normal incidence, and the colour is that of its mirror reflection in daylight. They and ε are means over polarisations. The film is free-standing and has that mean ε, and the sunlight is AM1.5G. The sphere is far smaller than the wavelength, and a value for a range is a mean over photon energy.", "r²SCAN misplaces the f levels of La, so the transitions from or to them are unreliable.", "The lowest plasmon is taken as the first energy at which ε₁ rises through zero with an ε₂ under 2, or under 5 if that zero is sharp. The strongest peak of energy loss can lie far higher. Over 8 eV ε₁ often grazes zero, so the plasmon can be many eV wide, and another zero could have counted. Its energy hasn't been tested against measurement."], "values": {"unscreened_plasma_energy_of_free_electrons_eV": 3.33, "polarisation_of_plasmon_and_onset": "none, as they are those of the mean ε", "lowest_plasmon_eV": 16.38, "interband_onset_eV": null, "reflectance_percent": {"450 nm": 44, "550 nm": 40, "633 nm": 37, "650 nm": 37}, "permittivity_at_633_nm": {"ε1": 12, "ε2": 8.8}, "interband_ε2": {"0.5 eV": 2.4, "0.75 eV": 1.9, "1 eV": 4.6, "1.25 eV": 7.9, "1.5 eV": 9.5, "2 eV": 9.0, "3 eV": 12, "5 eV": 9.0}, "colour_CIELAB": {"L*": 70, "a*": -2, "b*": -3, "C*": 4}, "sunlight_absorbed_by_an_opaque_piece_percent": 61, "daylight_through_a_10_nm_film_percent": 33, "width_of_hyperbolic_range_eV": 0.0, "absorption_of_a_small_sphere_in_water_um2_per_um3": {"400 to 700 nm": 10, "700 to 1350 nm": 4.6}, "mean_interband_ε2_from_800_to_2500_nm": 5.3}, "structure": {"origin_choice": 2, "cell": {"a": 4.148, "c": 9.31}, "sites": [["La", "2c", 0.25, 0.25, 0.3037], ["Ir", "2a", 0.75, 0.25, 0], ["Si", "2c", 0.25, 0.25, 0.872], ["P", "2c", 0.25, 0.25, 0.632]], "relaxed_in": "r²SCAN", "starting_structure": "a guess, made by putting other elements into another crystal's structure, and relaxing or resizing it with learned potentials"}, "ground_state": {"method": "r²SCAN", "program": "dft", "energy_above_hull_meV_per_atom": 0, "magnetic_order": "none"}, "notes_on_the_results": {"notes": ["The free electrons' plasma energy is 3.33 eV (3.3 across c and 3.4 along c). The mean ε₁ first rises through zero at 0.78 eV, but with an ε₂ of 4.3 that is too damped to count as a plasmon. With such a loss a zero counts only if its width is under a fifth of its energy, and this one's width is 0.16 eV, which depends on the assumed damping. The lowest zero that is sharp, or has little loss, is the plasmon at 16.38 eV. By axis, the lowest plasmons are: 0.77 eV across c and none under 8 eV (a zero at 0.79 eV is too damped) along c.", "Up to 8 eV, the mean ε₂ of the transitions between bands has local peaks of 2.9 at 0.4 eV, 15 at 2.7 eV and 13 at 3.9 eV. It is already over 1 at 0.3 eV, the lowest energy that is looked at, so no onset is given. A clear window, in which it stays under 1 just above the plasmon, is looked for only where the plasmon lies under 5 eV.", "Between 0.5 and 5 eV, a small sphere of it in water absorbs with its most prominent peak at 0.72 eV, where its cross-section for each volume is 16 μm² per μm³ and ε is −2.9 + 4.1i for the polarisation that absorbs most. By 5 eV that cross-section has risen further, to 43. The sphere's plasmon needs ε₁ near −3.5 and a small ε₂."]}, "run_times": {"this_property": ["r²SCAN single point with independent-particle optics (8 atoms, 384 k-points, 192-point k-mesh for the optics, 119 bands, k·p interpolation between the k-points): 56 s on 4 vCPUs (AMD EPYC)."]}}